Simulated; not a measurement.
{"material": "amorphous SiO₂/largely crystalline HfO₂ with an oxide layer of 75% La and 25% Ba", "family": "dipole layers between amorphous silica and largely crystalline hafnia", "design": {"dopant": "La", "codopant": "Ba", "share": 25}, "added_cations_1e14_per_cm2": {"Ba": 1.81, "La": 5.44}, "method": "Learned potentials made this structure. NEP89 quenched the two films, and PET-MAD relaxed them, and then, with every mass set to 25 u, melted the middle of the stack at 5000 K, held it at 3200 K for 4.5 ps, cooled it to 1400 K in 9 ps and then to 100 K, and relaxed it. r²SCAN at 500 eV (PAW, Γ point, dipole correction) then relaxed it for up to 12 steps, towards 0.12 eV/Å. Atoms tagged 0 stayed where the potentials put them, and those tagged 2 moved as one body. The undoped stacks' and crystalline oxides' values were calculated beforehand in the DFT code, with the same PAW files. A threshold shift is the vacuum step of a blank, which is the same stack with a layer of HfO₂, less this stack's.", "check_against_measurements": "This method missed its check: for six elements, differences between mean shifts were 0.32 V off, where 0.25 was allowed and predicting no change gives 0.44. That supports a large change's direction, and not its size. The other quantities are unchecked. No measured shift was compared for Ba.", "limits": "There is no silicon channel, gate metal or fixed charge, and the layer was put at the interface by hand. The potentials have no explicit long-range electrostatics. PET-MAD's energies favour large dipoles more than r²SCAN's do, so it probably exaggerates differences between layers. The slab's free faces can set its gap. The melt's height is fixed by an assumed volume for each oxide, which the added thickness mostly repeats.", "note": "This is one small glass. Its step scatters from glass to glass by 0.6 to 1.2 V, depending on the layer, so only the mean of many is a prediction. A state's shares are as the DFT code divides it among the atoms, and another division would give other shares.", "zero_of_the_shifts": "The blank only adds HfO₂ to HfO₂, which should shift nothing, yet its vacuum step lies 0.26 ± 0.05 V from that of the stack with no layer, for an unknown cause. So the zero of these shifts is unsure by about that much, and those from the blank were mostly more negative than the measured ones.", "threshold_shift_of_all_cells_V": {"mean": -0.888, "standard_error": 0.074, "cells": 128, "mean_from_the_stack_with_no_layer": -0.624}, "r2SCAN": {"vacuum_step_hafnia_less_silica_eV": -0.104, "slab_gap_eV": 3.906, "highest_filled_state_shares": {"O": 0.94, "Si": 0.0, "Hf": 0.01, "Ba": 0.0, "La": 0.04}, "lowest_empty_state_shares": {"O": 0.66, "Si": 0.2, "Hf": 0.04, "Ba": 0.03, "La": 0.06}, "threshold_shift_V": -1.324, "largest_force_left_eV_per_angstrom": 0.084, "dopants": {"Ba": {"effective_coordination_number": 5.54, "oxygen_bond_angstrom": 2.755, "share_of_its_oxygens_on_Si": 0.71, "share_of_its_oxygens_on_Hf": 0.29}, "La": {"effective_coordination_number": 5.66, "oxygen_bond_angstrom": 2.442, "share_of_its_oxygens_on_Si": 0.43, "share_of_its_oxygens_on_Hf": 0.61}}, "Si_O_Si_bridges": 40, "oxygens_on_one_Si": 16, "O_O_bonds": 0}, "structure_from_the_learned_potentials": {"cell_angstrom": [10.5, 10.5, 30.0], "elements": "O Si Si Si O O O Si O O O Si Si O Si O Si Si Si O Si O O Si O O O Si Si O O O O O Si O O Si O O Si O O O O Si O O Si O O O O Si O Si O O O Si Si O O Si O O O O O O O O O O O O O O O Hf O O O Hf O O O Hf O O Hf O Hf O O O O Hf O O O Hf O O Hf O O Hf Hf Hf O O O Hf O Hf O O O O O Hf Hf Hf Hf O O O Hf Hf O O Hf O O O Hf Hf Hf O Hf O O O O Ba O O O O La Ba La La O La La O O La O O O", "tags": "0011110000011011100100011010011000111010011111001101010011111000110111101221211111121212122121112112222112212112212122121212211112221222112122211111111111111111111", "positions_angstrom": [[3.377, 3.662, 6.098], [4.443, 4.417, 7.082], [7.121, 6.552, 9.263], [4.086, 0.403, 16.345], [8.073, 7.725, 9.923], [5.984, 4.99, 12.973], [4.053, 10.207, 8.547], [3.452, 9.07, 7.544], [10.32, 10.194, 5.912], [0.429, 7.787, 7.195], [9.6, 4.135, 7.409], [2.628, 6.081, 12.272], [5.206, 0.211, 9.55], [0.727, 4.237, 5.454], [5.376, 5.12, 11.505], [5.436, 1.78, 9.212], [1.406, 8.645, 11.272], [1.226, 7.245, 8.543], [0.24, 4.218, 8.528], [2.554, 0.374, 16.857], [5.361, 7.169, 7.026], [0.87, 9.965, 8.366], [9.397, 2.346, 5.421], [7.986, 9.372, 9.894], [10.459, 0.928, 10.611], [4.699, 8.564, 6.64], [9.545, 0.92, 13.205], [9.644, 3.925, 5.822], [10.428, 0.563, 9.042], [9.448, 4.854, 12.323], [9.059, 10.078, 8.987], [4.219, 6.012, 6.959], [7.773, 5.666, 8.054], [6.551, 6.678, 6.034], [3.154, 0.7, 11.408], [4.977, 3.624, 11.042], [10.381, 3.78, 10.042], [0.819, 9.331, 6.866], [4.302, 1.679, 15.342], [2.749, 7.837, 8.381], [1.814, 3.294, 6.301], [6.52, 9.824, 9.442], [4.516, 9.537, 15.57], [2.963, 0.974, 12.957], [5.341, 6.694, 14.886], [1.825, 5.697, 19.416], [6.019, 4.172, 6.689], [0.948, 5.666, 8.639], [9.715, 0.115, 11.875], [8.273, 9.917, 11.418], [9.992, 1.498, 7.788], [2.199, 7.679, 12.299], [1.41, 1.772, 5.89], [4.348, 2.87, 9.764], [2.364, 9.515, 6.416], [7.235, 5.285, 6.544], [2.762, 5.43, 13.732], [3.083, 1.988, 10.354], [0.777, 7.854, 10.009], [0.272, 4.25, 11.618], [6.089, 5.297, 14.611], [4.112, 3.984, 8.606], [5.928, 7.349, 8.554], [10.37, 1.303, 6.207], [5.356, 4.181, 15.53], [0.823, 3.144, 12.652], [1.483, 3.366, 7.899], [2.277, 9.936, 10.86], [4.725, 0.147, 11.132], [6.565, 5.712, 10.534], [4.06, 6.058, 11.465], [8.346, 4.826, 5.428], [7.151, 6.392, 18.968], [3.432, 5.376, 22.762], [10.431, 0.125, 22.759], [8.477, 3.825, 20.216], [6.931, 7.904, 22.572], [6.077, 3.668, 18.372], [10.177, 7.141, 19.236], [3.499, 8.309, 20.513], [5.19, 4.107, 20.766], [0.471, 1.797, 18.248], [3.591, 9.548, 18.93], [10.432, 3.902, 24.147], [1.899, 1.566, 20.799], [8.68, 2.609, 24.519], [5.275, 9.312, 20.873], [1.682, 1.239, 23.041], [3.643, 1.662, 18.911], [5.181, 7.861, 24.527], [3.432, 3.901, 24.144], [9.719, 5.397, 17.329], [5.183, 1.238, 23.041], [8.164, 2.32, 16.872], [1.906, 6.671, 20.779], [5.472, 0.742, 17.27], [3.43, 2.65, 22.558], [0.015, 7.653, 17.299], [5.09, 1.542, 20.952], [1.686, 5.049, 24.578], [3.432, 0.123, 22.756], [8.682, 6.494, 23.059], [1.681, 2.608, 24.512], [7.082, 9.012, 14.326], [0.422, 3.617, 17.289], [8.682, 10.305, 24.575], [10.432, 5.378, 22.766], [5.263, 5.436, 19.082], [10.431, 9.158, 24.154], [1.906, 0.435, 18.989], [4.734, 6.661, 17.656], [5.182, 2.607, 24.513], [10.424, 2.654, 22.56], [6.242, 2.569, 16.454], [5.182, 5.048, 24.577], [10.408, 8.534, 20.564], [10.423, 7.905, 22.572], [8.679, 7.862, 24.534], [0.379, 9.486, 18.472], [6.93, 2.652, 22.559], [6.91, 1.981, 14.565], [8.681, 1.242, 23.044], [6.994, 8.073, 20.366], [5.184, 6.49, 23.055], [6.933, 3.901, 24.147], [8.668, 9.418, 20.417], [2.1, 4.281, 16.532], [8.889, 8.657, 16.79], [5.298, 0.204, 19.346], [3.432, 9.157, 24.15], [6.934, 5.377, 22.764], [1.683, 10.304, 24.572], [9.003, 5.486, 19.334], [5.181, 10.304, 24.573], [1.679, 7.862, 24.526], [8.684, 5.05, 24.579], [6.756, 2.942, 20.362], [3.465, 2.863, 20.472], [6.932, 9.156, 24.153], [0.291, 2.723, 15.464], [1.682, 6.491, 23.055], [6.933, 0.124, 22.759], [3.43, 7.902, 22.57], [8.602, 6.752, 21.01], [1.732, 9.409, 20.678], [8.41, 7.128, 12.983], [7.693, 5.344, 14.815], [0.148, 9.254, 12.162], [5.085, 6.82, 20.68], [1.18, 7.864, 15.726], [5.832, 0.156, 13.735], [1.05, 10.214, 14.792], [8.813, 0.353, 18.13], [6.514, 8.096, 16.445], [0.598, 4.631, 19.351], [2.465, 3.129, 14.408], [8.953, 3.141, 14.155], [3.167, 4.725, 19.435], [7.146, 1.204, 19.493], [3.118, 6.473, 16.03], [1.92, 6.718, 18.15], [6.609, 9.17, 18.668], [1.483, 5.351, 11.395]]}, "structure_after_r2SCAN": {"cell_angstrom": [10.5, 10.5, 30.0], "elements": "O Si Si Si O O O Si O O O Si Si O Si O Si Si Si O Si O O Si O O O Si Si O O O O O Si O O Si O O Si O O O O Si O O Si O O O O Si O Si O O O Si Si O O Si O O O O O O O O O O O O O O O Hf O O O Hf O O O Hf O O Hf O Hf O O O O Hf O O O Hf O O Hf O O Hf Hf Hf O O O Hf O Hf O O O O O Hf Hf Hf Hf O O O Hf Hf O O Hf O O O Hf Hf Hf O Hf O O O O Ba O O O O La Ba La La O La La O O La O O O", "tags": "0011110000011011100100011010011000111010011111001101010011111000110111101221211111121212122121112112222112212112212122121212211112221222112122211111111111111111111", "positions_angstrom": [[3.377, 3.662, 6.098], [4.443, 4.417, 7.082], [7.151, 6.576, 9.243], [4.445, 0.52, 16.057], [8.081, 7.762, 9.899], [6.186, 4.97, 12.874], [4.053, 10.207, 8.547], [3.452, 9.07, 7.544], [10.32, 10.194, 5.912], [0.429, 7.787, 7.195], [9.6, 4.135, 7.409], [2.814, 6.12, 12.118], [5.211, 0.227, 9.533], [0.727, 4.237, 5.454], [5.509, 5.12, 11.45], [5.452, 1.794, 9.191], [1.433, 8.66, 11.23], [1.226, 7.245, 8.543], [0.24, 4.218, 8.528], [2.931, 0.582, 16.608], [5.361, 7.169, 7.026], [0.87, 9.965, 8.366], [9.397, 2.346, 5.421], [7.994, 9.405, 9.878], [10.476, 0.935, 10.596], [4.699, 8.564, 6.64], [9.621, 0.961, 13.173], [9.644, 3.925, 5.822], [10.428, 0.563, 9.042], [9.728, 5.061, 12.257], [9.061, 10.086, 8.953], [4.219, 6.012, 6.959], [7.773, 5.666, 8.054], [6.551, 6.678, 6.034], [3.157, 0.707, 11.381], [5.006, 3.635, 11.034], [10.422, 3.781, 10.038], [0.819, 9.331, 6.866], [4.658, 1.778, 15.03], [2.749, 7.837, 8.381], [1.814, 3.294, 6.301], [6.528, 9.846, 9.425], [4.858, 9.638, 15.32], [2.932, 0.987, 12.913], [5.78, 6.866, 14.608], [2.325, 5.93, 19.147], [6.019, 4.172, 6.689], [0.948, 5.666, 8.639], [9.761, 0.125, 11.868], [8.296, 9.974, 11.391], [9.992, 1.498, 7.788], [2.298, 7.682, 12.169], [1.41, 1.772, 5.89], [4.364, 2.878, 9.761], [2.364, 9.515, 6.416], [7.235, 5.285, 6.544], [3.004, 5.491, 13.574], [3.101, 1.996, 10.328], [0.757, 7.863, 9.991], [0.465, 4.319, 11.547], [6.356, 5.368, 14.476], [4.112, 3.984, 8.606], [5.928, 7.349, 8.554], [10.37, 1.303, 6.207], [5.51, 4.367, 15.42], [0.972, 3.194, 12.568], [1.483, 3.366, 7.899], [2.284, 9.957, 10.795], [4.734, 0.167, 11.11], [6.695, 5.65, 10.466], [4.269, 6.152, 11.354], [8.346, 4.826, 5.428], [7.644, 6.65, 18.654], [3.958, 5.643, 22.458], [10.957, 0.392, 22.455], [8.984, 4.043, 19.901], [7.457, 8.17, 22.268], [6.554, 3.883, 18.085], [10.705, 7.34, 19.005], [4.008, 8.546, 20.213], [5.72, 4.366, 20.477], [0.897, 1.983, 18.057], [4.087, 9.776, 18.631], [10.958, 4.169, 23.844], [2.413, 1.831, 20.515], [9.206, 2.875, 24.215], [5.774, 9.569, 20.579], [2.207, 1.506, 22.738], [4.124, 1.909, 18.613], [5.707, 8.127, 24.224], [3.958, 4.167, 23.841], [10.189, 5.645, 17.084], [5.709, 1.504, 22.738], [8.494, 2.412, 16.5], [2.43, 6.92, 20.487], [5.846, 0.881, 16.955], [3.956, 2.916, 22.255], [0.472, 7.79, 17.042], [5.594, 1.803, 20.646], [2.211, 5.315, 24.275], [3.957, 0.389, 22.452], [9.207, 6.761, 22.755], [2.207, 2.875, 24.209], [7.474, 9.242, 14.189], [0.874, 3.824, 17.138], [9.208, 10.572, 24.272], [10.958, 5.645, 22.462], [5.772, 5.669, 18.8], [10.956, 9.424, 23.851], [2.377, 0.669, 18.736], [5.192, 6.899, 17.4], [5.708, 2.874, 24.21], [10.95, 2.92, 22.257], [6.553, 2.732, 16.209], [5.708, 5.314, 24.274], [10.927, 8.799, 20.258], [10.948, 8.172, 22.269], [9.205, 8.129, 24.23], [0.859, 9.681, 18.215], [7.456, 2.918, 22.256], [7.136, 2.263, 14.277], [9.207, 1.508, 22.741], [7.49, 8.326, 20.086], [5.71, 6.756, 22.752], [7.459, 4.167, 23.843], [9.171, 9.668, 20.129], [2.528, 4.433, 16.36], [9.395, 8.858, 16.495], [5.775, 0.446, 19.059], [3.958, 9.423, 23.847], [7.46, 5.643, 22.46], [2.209, 10.57, 24.269], [9.468, 5.737, 19.086], [5.706, 10.57, 24.27], [2.205, 8.129, 24.222], [9.209, 5.316, 24.276], [7.256, 3.172, 20.061], [3.972, 3.111, 20.176], [7.458, 9.422, 23.85], [0.67, 2.857, 15.362], [2.208, 6.758, 22.752], [7.458, 0.39, 22.455], [3.955, 8.168, 22.267], [9.075, 6.997, 20.714], [2.258, 9.665, 20.399], [8.54, 7.194, 12.899], [7.95, 5.319, 14.718], [0.181, 9.256, 12.134], [5.615, 7.074, 20.385], [1.614, 8.009, 15.47], [6.204, 0.322, 13.51], [1.157, 10.395, 14.757], [9.273, 0.516, 17.857], [6.913, 8.307, 16.255], [1.102, 4.855, 19.116], [2.759, 3.205, 14.288], [9.258, 3.254, 14.081], [3.679, 4.983, 19.162], [7.61, 1.442, 19.162], [3.549, 6.649, 15.765], [2.403, 6.934, 17.872], [7.119, 9.423, 18.387], [1.756, 5.3, 11.215]]}, "run_times": ["melt and quench of 2 cells with the learned potential PET-MAD, 64 runs (163 atoms): 2,052 to 6,384 s each on 4 vCPUs (AMD EPYC, Intel Xeon).", "r²SCAN relaxation, 128 runs (163 atoms): 150 to 1,364 s each on 16 vCPUs (AMD EPYC, Intel Xeon).", "HSE06 single point, 4 runs (163 atoms): 572 to 714 s each on 16 vCPUs (AMD EPYC)."]}